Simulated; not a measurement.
{"formula": "KCeI4", "space_group": "C2/m", "property": "electric field gradients and quadrupole couplings", "method": {"name": "r²SCAN+rVV10", "program": "dft", "known_error": "In our tests on 74 crystals, none a known magnet or with a U, 83 quadrupole couplings lay typically 10% from the measured ones, but small ones can be far off, and in four salts with nearly degenerate d orbitals Fe's Mössbauer splittings were mostly 1.6 to 3 times too large."}, "notes": ["The gradients are for atoms at rest. Vzz is the tensor's principal value of largest size. A coupling is the size of eQVzz/h, for the isotope's tabulated quadrupole moment Q (Stone, IAEA, INDC(NDS)-0833, 2021). A site's number counts its element's sites in the structure's order.", "Spin–orbit coupling is left out, which can move the gradients at and beside Ce and I. In our tests it moved some heavy elements' by next to nothing, and Bi's in Bi₂Se₃ by over half.", "The gradients are those of the magnetic state, whose order, uneven filling of the orbitals or slight distortion can give a site a gradient or an asymmetry that the structure's symmetry forbids. Where it makes a site's atoms differ, the largest is given. An NQR line leaves out the hyperfine field of that order, which would split it.", "The remaining notes are on the crystal's structure and ground state.", "r²SCAN leaves the 4f electron of trivalent Ce at the Fermi level, which can make an insulator a metal. A partly filled 4f shell has several states in r²SCAN, and a calculation can end in one that is up to 0.1 eV per atom above the lowest.", "r²SCAN+rVV10 can choose the wrong magnetic order, or give one to a crystal that really has none."], "caution": "Some of these results are doubtful; see the notes after them.", "values": {"sites": {"K": {"Vzz_1e21_V_per_m2": -0.9, "asymmetry": 1.0, "isotope": "39K", "quadrupole_coupling_size_MHz": 1.32, "highest_NQR_line_MHz": 0.759}, "Ce": {"Vzz_1e21_V_per_m2": null}, "I1": {"Vzz_1e21_V_per_m2": -12.4, "asymmetry": 0.51, "Vzz_axis": "towards a neighbouring K", "isotope": "127I", "quadrupole_coupling_size_MHz": 207, "highest_NQR_line_MHz": 59.3}, "I2": {"Vzz_1e21_V_per_m2": 7.86, "asymmetry": 0.64, "Vzz_axis": "towards a neighbouring Ce", "isotope": "127I", "quadrupole_coupling_size_MHz": 131, "highest_NQR_line_MHz": 36.7}}}, "structure": {"cell": {"a": 13.994, "b": 4.705, "c": 8.622, "beta": 102.76}, "sites": [["K", "2a", 0, 0, 0], ["Ce", "2d", 0, 0.5, 0.5], ["I", "4i", 0.1283, 0, 0.3998], ["I", "4i", 0.3679, 0, 0.1614]], "relaxed_in": "r²SCAN+rVV10", "starting_structure": "a calculated one from the Alexandria database"}, "ground_state": {"method": "r²SCAN+rVV10", "program": "dft", "energy_above_hull_meV_per_atom": 65, "magnetic_order": "antiferromagnetic", "kind_of_order_is_decided_in_this_method": false}, "notes_on_the_results": {"notes": ["In 10²¹ V/m², Vzz comes out as −8.51 (asymmetry 0.49) at Ce. That isn't given as a value, since the f shell may be partly filled, and this calculation can't be relied on for which of its orbitals are filled.", "By Löwdin's projections, I1's p orbital along the axis of Vzz holds 1.86 electrons, and the two across it 1.74 each on average; I2's p orbital along the axis of Vzz holds 1.75 electrons, and the two across it 1.86 each on average. These counts move charge from anions to cations, so they compare only between sites with like neighbours, and to about 0.03 electron. In our tests an imbalance of under 0.2 electron followed the gradient poorly.", "Where the asymmetry is near 1, Vzz's sign and axis say little.", "The remaining notes are on the crystal's structure and ground state.", "The magnetic order is undecided, since the states that were compared may fill their orbitals differently.", "Beside the open 4f shell of trivalent Ce, the gap in r²SCAN+rVV10 usually opens at the 4f levels, and one of this size was typically a third of HSE06's in our tests."]}, "run_times": {"this_property": ["r²SCAN+rVV10 single point with electric field gradients (12 atoms, 75 k-points, spin-polarised): 9.3 min on 16 vCPUs (Intel Xeon).", "r²SCAN+rVV10 single point (12 atoms, 75 k-points, spin-polarised): 6.2 min on 16 vCPUs (Intel Xeon).", "Together these used 4.1 vCPU-hours."]}}